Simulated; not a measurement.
{"series": "RuF* → Ru* + F* on CsCl-type RuSi(110)", "what_changes": "the layer that covers the face", "about": "These values are gathered from the members' own records, and the series may have further members that aren't given here. A pair of members is compared in the methods that have both. The methods disagree on it if two put it in opposite orders, each by more than any stated margin, and it's otherwise too close to tell if one is within that margin. Signs are counted likewise. A percentage is null where the mean size is within the margin. Agreement between methods doesn't show that they're right.", "quantities": [{"quantity": "the top above the reactants, in eV", "methods_and_checks": ["Plane-wave PAW DFT. rev-vdW-DF2 made the structures and vibrations, from starts that learned potentials proposed, and r²SCAN+rVV10, optB88-vdW and RPBE are single points on those structures. optB88-vdW is close kin to rev-vdW-DF2, so their agreement shows little. RPBE has no dispersion, so it binds large fragments too weakly, to the slab and to each other. A star marks what is adsorbed. Energies are electronic, with no zero-point energy unless they say so. PET-MAD ran with D3 dispersion. A covered cell keeps its whole layer, and no barrier to getting through that is counted. Against 15 barriers of small molecules on Ru, Rh, Ir and NiAl, derived from measurements (three are those of functionals that match molecular beams, one of them RPBE), the mean absolute error was 0.41 eV (46% of the mean size) in rev-vdW-DF2, 0.50 (55%) in r²SCAN+rVV10, 0.35 (39%) in optB88-vdW and 0.16 (18%) in RPBE. On average rev-vdW-DF2 put the 7 from the gas 0.56 eV (77%) too low, the 5 splittings on the surface 0.29 eV (31%) too low and the 3 recombinations 0.28 eV (22%) too high. In rev-vdW-DF2, 29 differences between them of over 0.2 eV (0.87 on average) were 58% off, and 86% had the right sign. So rev-vdW-DF2 missed our pass mark (0.2 eV and 25%, with differences under 50% off and 85% right in sign). RPBE met it. Trends between faces are barely tested. No measured case had a halogen, a precursor or a large ligand, or was on Mo or a silicide. That check is of clean faces. Among spectators only two values were checked, water's binding among O on Ru and CO's barrier to burning among O on Rh (with 0.44 of a layer, against the measured 0.5), and the mean absolute error was 0.18 eV (20% of the mean size) in rev-vdW-DF2, 0.33 (37%) in r²SCAN+rVV10, 0.18 (21%) in optB88-vdW and 0.27 (30%) in RPBE. These are too few for a pass."], "members": [{"member": "none", "rev-vdW-DF2": 0.77, "r²SCAN+rVV10": 0.81, "optB88-vdW": 0.7, "RPBE": 0.85}, {"member": "F*, 4 in the cell, or 4.1 a nm²", "note": "Its own record lists doubts.", "rev-vdW-DF2": 0.9, "r²SCAN+rVV10": 1.03, "optB88-vdW": 0.84, "RPBE": 1.03}, {"member": "Ru*, 14 in the cell, or 14.4 a nm²", "note": "Its own record lists doubts.", "rev-vdW-DF2": 0.72, "r²SCAN+rVV10": 0.74, "optB88-vdW": 0.7, "RPBE": 0.97}], "agreement": {"margin": 0.05, "all methods but RPBE": {"on_each_member's_sign": {"agree": 3, "disagree": 0}, "on_each_pair's_order": {"agree": 2, "disagree": 0, "too_close_to_tell": 1}}, "all methods": {"on_each_member's_sign": {"agree": 3, "disagree": 0}, "on_each_pair's_order": {"agree": 2, "disagree": 1}}, "r²SCAN+rVV10 against rev-vdW-DF2": {"on_each_member's_sign": {"agree": 3, "disagree": 0}, "on_each_pair's_order": {"agree": 2, "disagree": 0, "too_close_to_tell": 1}, "mean_difference": 0.0633, "mean_absolute_difference_as_percent_of_the_mean_size": 7.9, "mean_absolute_difference_in_changes_between_members_as_percent_of_their_mean_size": 61.1}, "optB88-vdW against rev-vdW-DF2": {"on_each_member's_sign": {"agree": 3, "disagree": 0}, "on_each_pair's_order": {"agree": 2, "disagree": 0, "too_close_to_tell": 1}, "mean_difference": -0.05, "mean_absolute_difference_as_percent_of_the_mean_size": 6.3, "mean_absolute_difference_in_changes_between_members_as_percent_of_their_mean_size": 27.8}, "RPBE against rev-vdW-DF2": {"on_each_member's_sign": {"agree": 3, "disagree": 0}, "on_each_pair's_order": {"agree": 2, "disagree": 0, "too_close_to_tell": 1}, "mean_difference": 0.153, "mean_absolute_difference_as_percent_of_the_mean_size": 19.2, "mean_absolute_difference_in_changes_between_members_as_percent_of_their_mean_size": 94.4}}}]}